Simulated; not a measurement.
{"series": "dissociative adsorption, as the top layers change (reaction: SiH₂Cl₂(g) → SiH₂Cl* + Cl*; crystal: Si; face: (001)-2×1; cover of the other sites: none; site: whichever two nearby dimer atoms give the lowest path)", "what_changes": "the top layers", "about": "These values are gathered from the members' own records, and the series may have further members that aren't given here. A pair of members is compared in the methods that have both. The methods disagree on it if two put it in opposite orders, each by more than any stated margin, and it's otherwise too close to tell if one is within that margin. Signs are counted likewise. A percentage is null where the mean size is within the margin. Agreement between methods doesn't show that they're right.", "quantities": [{"quantity": "the adsorption energy, in eV", "methods_and_checks": ["Plane-wave PAW DFT on slabs in the DFT code, with no zero-point terms. A learned potential proposed the structures, r²SCAN+rVV10 converged them, and any other method is a single point on those. This sort of step missed our check against measurements. Against 3 measured activation energies of hydrides' and HCl's sticking on Si(001) and Ge(001), with zero-point terms added and the lowest of our mechanisms for each, r²SCAN+rVV10 was off by 0.33 eV on average (98% of their mean size), and too low in each. On the same structures the error was 0.26 eV (77%) in HSE06-D3(BJ), 0.21 eV (62%) in rev-vdW-DF2, 0.19 eV (57%) in RPBE. An apparent activation energy of sticking is only a rough measure of the saddle's energy from the gas. RPBE has no dispersion term, so can put a state that dispersion binds, as it does a large adsorbed molecule, far too high. The methods' agreement is therefore also counted without it."], "members": [{"member": "the crystal's own, at whichever two nearby dimer atoms give the lowest path (bare Si and bare Si)", "note": "Its own record lists a doubt.", "r²SCAN+rVV10": -0.46, "HSE06-D3(BJ)": -0.59, "rev-vdW-DF2": -0.43, "RPBE": 0.08}, {"member": "with its top layer of Ge, at whichever two nearby dimer atoms give the lowest path (bare Ge and bare Ge)", "r²SCAN+rVV10": -0.47, "HSE06-D3(BJ)": -0.62, "rev-vdW-DF2": -0.45, "RPBE": 0.16}, {"member": "with its top three layers of Ge, at whichever two nearby dimer atoms give the lowest path (bare Ge and bare Ge)", "r²SCAN+rVV10": -0.46, "HSE06-D3(BJ)": -0.62, "rev-vdW-DF2": -0.41, "RPBE": 0.19}, {"member": "with its top two layers of Ge, at whichever two nearby dimer atoms give the lowest path (bare Ge and bare Ge)", "r²SCAN+rVV10": -0.46, "HSE06-D3(BJ)": -0.62, "rev-vdW-DF2": -0.41, "RPBE": 0.19}], "agreement": {"margin": 0.03, "all methods but RPBE": {"on_each_member's_sign": {"agree": 4, "disagree": 0}, "on_each_pair's_order": {"agree": 0, "disagree": 0, "too_close_to_tell": 6}}, "all methods": {"on_each_member's_sign": {"agree": 0, "disagree": 4}, "on_each_pair's_order": {"agree": 0, "disagree": 0, "too_close_to_tell": 6}}, "HSE06-D3(BJ) against r²SCAN+rVV10": {"on_each_member's_sign": {"agree": 4, "disagree": 0}, "on_each_pair's_order": {"agree": 0, "disagree": 0, "too_close_to_tell": 6}, "mean_difference": -0.15, "mean_absolute_difference_as_percent_of_the_mean_size": 32.4, "mean_absolute_difference_in_changes_between_members_as_percent_of_their_mean_size": null}, "rev-vdW-DF2 against r²SCAN+rVV10": {"on_each_member's_sign": {"agree": 4, "disagree": 0}, "on_each_pair's_order": {"agree": 0, "disagree": 0, "too_close_to_tell": 6}, "mean_difference": 0.0375, "mean_absolute_difference_as_percent_of_the_mean_size": 8.1, "mean_absolute_difference_in_changes_between_members_as_percent_of_their_mean_size": null}, "RPBE against r²SCAN+rVV10": {"on_each_member's_sign": {"agree": 0, "disagree": 4}, "on_each_pair's_order": {"agree": 0, "disagree": 0, "too_close_to_tell": 6}, "mean_difference": 0.618, "mean_absolute_difference_as_percent_of_the_mean_size": 133.5, "mean_absolute_difference_in_changes_between_members_as_percent_of_their_mean_size": null}}}, {"quantity": "the reaction energy, in eV", "methods_and_checks": ["Plane-wave PAW DFT on slabs in the DFT code, with no zero-point terms. A learned potential proposed the structures, r²SCAN+rVV10 converged them, and any other method is a single point on those. This sort of step missed our check against measurements. Against 3 measured activation energies of hydrides' and HCl's sticking on Si(001) and Ge(001), with zero-point terms added and the lowest of our mechanisms for each, r²SCAN+rVV10 was off by 0.33 eV on average (98% of their mean size), and too low in each. On the same structures the error was 0.26 eV (77%) in HSE06-D3(BJ), 0.21 eV (62%) in rev-vdW-DF2, 0.19 eV (57%) in RPBE. An apparent activation energy of sticking is only a rough measure of the saddle's energy from the gas. RPBE has no dispersion term, so can put a state that dispersion binds, as it does a large adsorbed molecule, far too high. The methods' agreement is therefore also counted without it."], "members": [{"member": "the crystal's own, at whichever two nearby dimer atoms give the lowest path (bare Si and bare Si)", "note": "Its own record lists a doubt.", "r²SCAN+rVV10": -2.38, "HSE06-D3(BJ)": -2.53, "rev-vdW-DF2": -2.2, "RPBE": -1.54}, {"member": "with its top layer of Ge, at whichever two nearby dimer atoms give the lowest path (bare Ge and bare Ge)", "r²SCAN+rVV10": -1.57, "HSE06-D3(BJ)": -1.76, "rev-vdW-DF2": -1.36, "RPBE": -0.71}, {"member": "with its top three layers of Ge, at whichever two nearby dimer atoms give the lowest path (bare Ge and bare Ge)", "r²SCAN+rVV10": -1.52, "HSE06-D3(BJ)": -1.71, "rev-vdW-DF2": -1.24, "RPBE": -0.6}, {"member": "with its top two layers of Ge, at whichever two nearby dimer atoms give the lowest path (bare Ge and bare Ge)", "r²SCAN+rVV10": -1.53, "HSE06-D3(BJ)": -1.71, "rev-vdW-DF2": -1.26, "RPBE": -0.62}], "agreement": {"margin": 0.03, "all methods but RPBE": {"on_each_member's_sign": {"agree": 4, "disagree": 0}, "on_each_pair's_order": {"agree": 5, "disagree": 0, "too_close_to_tell": 1}}, "all methods": {"on_each_member's_sign": {"agree": 4, "disagree": 0}, "on_each_pair's_order": {"agree": 5, "disagree": 0, "too_close_to_tell": 1}}, "HSE06-D3(BJ) against r²SCAN+rVV10": {"on_each_member's_sign": {"agree": 4, "disagree": 0}, "on_each_pair's_order": {"agree": 5, "disagree": 0, "too_close_to_tell": 1}, "mean_difference": -0.177, "mean_absolute_difference_as_percent_of_the_mean_size": 10.1, "mean_absolute_difference_in_changes_between_members_as_percent_of_their_mean_size": 5.0}, "rev-vdW-DF2 against r²SCAN+rVV10": {"on_each_member's_sign": {"agree": 4, "disagree": 0}, "on_each_pair's_order": {"agree": 5, "disagree": 0, "too_close_to_tell": 1}, "mean_difference": 0.235, "mean_absolute_difference_as_percent_of_the_mean_size": 13.4, "mean_absolute_difference_in_changes_between_members_as_percent_of_their_mean_size": 13.7}, "RPBE against r²SCAN+rVV10": {"on_each_member's_sign": {"agree": 4, "disagree": 0}, "on_each_pair's_order": {"agree": 5, "disagree": 0, "too_close_to_tell": 1}, "mean_difference": 0.883, "mean_absolute_difference_as_percent_of_the_mean_size": 50.4, "mean_absolute_difference_in_changes_between_members_as_percent_of_their_mean_size": 11.1}}}]}